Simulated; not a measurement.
{"film": "amorphous In–Ga oxide (In:Ga = 1:1)", "defect": "an oxygen vacancy", "method": "Plane-wave PAW DFT in VASP 6.6.1, with the potentials In_d, Ga_d_GW, Zn, O and H, at 450 eV, in a periodic amorphous cell of about 72 metal atoms, made self-consistent at the one k-point (¼, ¼, ¼). Each run begins with a rough one in PBEsol, which in a charged cell gives a BRMIX warning, as it starts from neutral atoms. Every run is a single point at a structure that r²SCAN relaxed in our DFT code, in a cell that a learned potential had quenched. A defect's structure is a minimum from a search about one site. It needn't be the lowest there, nor its charge the stable one. The cell has one defect for about 100 O, and a uniform background cancels any charge. Its O are matched to the perfect film's by the least movement, which also names any vacant site, and a distance from the defect is from the nearest of that site and its H. r²SCAN and LAK are meta-GGAs, and HSE06 is a screened hybrid. A quadrupole coupling, as NMR sees it, is C_Q = eQV_zz/h, where V_zz is the largest principal value in size of the electric field gradient at the nucleus, with the atoms at rest and no spin. η is that tensor's asymmetry, from 0 to 1, and near 1 the sign of C_Q means little. Q is 2.85783 for ²H, −25.58 for ¹⁷O, 772 for ¹¹⁵In, 107 for ⁷¹Ga and 122 for ⁶⁷Zn, in mb (Pyykkö, Mol. Phys. 116, 1328, 2018), the last good to 8%. The cores are frozen, so their polarisation is left out. The atoms described are any H, any hydroxyl's O, the nearest metal to any H on metal and, where electrons are trapped, the nearby metal or pair of metals whose spheres gain most s electrons in r²SCAN. Beside an H, those must also match the metals that hold the electrons in our DFT code. If that leaves no O or no metal, the most changed one is added, which is that within 4 Å whose 1s level the defect moves most, up or down. In, Ga and Zn count as bonded to O within 2.65, 2.35 and 2.5 Å, and to H within 2.45, 2.2 and 2.25, and H to O within 1.3.", "film's_making": "The film is modelled by 8 cubic, periodic and stoichiometric cells of 180 atoms, with no surface and no hydrogen of their own. A learned potential cooled each from a melt, at 10 K/ps from 1,900 to 700 K, at no pressure. r²SCAN relaxed the cells to zero pressure, though a cube keeps a shear stress of about 1 GPa, and aged them: it put a vacancy (neutral, and +2) or a proton at each O, or a hydride beside each metal atom, relaxed, undid that and relaxed again, and kept any form that was over 0.04 eV lower with no O–O or metal–metal bond. A wider search can still find lower ones. A sputtered or ALD film isn't made so, and its structure may differ.", "known_errors": "Against PySCF's r²SCAN with all electrons in 11 small molecules, the gradients at In, Ga and Zn were on average 10 to 12% too small with the usual potentials, and 2 to 4% with semicore ones, which free the next s and p shells. With either they were about 4% too small at O, and 3% too large at H. In four cells of amorphous InGaZnO₄, semicore potentials raised In's by 10%, Ga's by 9% and Zn's by 4%. No value here is corrected for that. In five defects' cells with the usual potentials, a cutoff of 600 eV or four k-points moved an element's in r²SCAN by under 1% on average. No larger cell was tried, and no second code has repeated a film.", "lab_check": "Against seven measured couplings of Zn, Ga and O in crystalline oxides and hydroxides, r²SCAN's median miss was 20%, which misses our bar of 15%, LAK's 20% and HSE06's 18%. r²SCAN's were 20 to 26% too small at three Ga, 43% at the one Zn, and up to 17% too large at three O. With semicore potentials, which we tried afterwards, its median miss was 18%. We found none at In or H, or in a film.", "series": "Quadrupole couplings: oxygen vacancies in amorphous In–Ga oxide (In:Ga = 1:1)", "cell": {"name": "cell 8, site 169", "atoms_with_no_defect": "In36 Ga36 O108", "side_Å": 13.16, "film's_density_g/cm³": 6.02}, "charge": "0", "metals_about_the_vacant_site_in_the_perfect_film": "In2Ga2", "atoms_within_4_Å_of_the_defect_or_described_below,_by_their_numbers_in_this_cell,_xyz_in_Å": "the vacant site: 0.00 0.00 0.00; Ga 54: -0.59 -0.78 0.87; In 17: 0.11 -0.32 -1.86; O 111: 1.86 0.60 -0.75; In 6: 0.52 2.15 0.03; O 78: 0.99 -0.62 1.99; Ga 66: 2.44 -0.04 1.01; O 149: -1.78 0.20 1.96; O 155: -2.53 0.78 -0.83; O 125: -0.35 1.83 -2.09; O 126: 0.59 -2.36 -1.49; O 82: -1.38 -2.48 1.18; O 150: -0.20 2.49 2.06; O 166: 2.28 1.80 1.48; Ga 39: -2.10 2.36 -1.72; O 101: 3.34 -1.41 0.05; O 174: -1.45 -1.51 -2.99; O 87: -1.29 3.43 -0.25; Ga 37: -1.21 1.41 3.25; In 33: -3.59 0.57 0.91; O 75: 1.02 0.26 -3.65; In 3: -3.22 -0.63 -2.26", "about_this_form": ["In r²SCAN this form's highest filled level lies 0.3 to 0.7 eV under the conduction edge. "], "nuclei": [{"nucleus": "¹⁷O of atom 111", "is": "the most changed O within 4 Å", "neighbours_(and_how_many_O_each_metal_has)": "Ga at 1.96 Å (5 O), In at 2.11 Å (6 O), In at 2.19 Å (6 O), In at 2.27 Å (5 O)", "from_the_defect_Å": 2.09, "in_the_perfect_film": "In at 2.01 Å (6 O), Ga at 2.02 Å (5 O), In at 2.26 Å (7 O), In at 2.29 Å (6 O)", "moved_from_there_Å": 0.44, "in_the_perfect_film_in_r²SCAN": {"C_Q_MHz": -2.75, "η": 0.75}, "C_Q_MHz": {"r²SCAN": -3.08, "LAK": -2.83, "HSE06": -3.22}, "η": {"r²SCAN": 0.9, "LAK": 0.96, "HSE06": 0.9}}, {"nucleus": "⁷¹Ga of atom 54", "is": "a metal with a share of the trapped electrons", "neighbours": "O at 1.88, 1.90 and 1.94 Å; nearest metal In at 2.86 Å", "from_the_defect_Å": 1.31, "in_the_perfect_film": "O at 1.81, 1.81, 1.82 and 1.86 Å; nearest metal Ga at 2.82 Å", "moved_from_there_Å": 0.56, "s_electrons_gained_in_r²SCAN": 0.11, "in_the_perfect_film_in_r²SCAN": {"C_Q_MHz": 16.4, "η": 0.63}, "C_Q_MHz": {"r²SCAN": -15.4, "LAK": -17.6, "HSE06": -16.8}, "η": {"r²SCAN": 0.68, "LAK": 0.58, "HSE06": 0.61}}], "other_atoms_within_4_Å": {"columns": "the atom (and its neighbours), its distance from the defect in Å, C_Q in MHz in the perfect film in r²SCAN, the same here in r²SCAN, LAK and HSE06, and η here in r²SCAN", "rows": ["In 17 (5 O, was 6 O) 1.89 240 219 223 237 0.81", "In 6 (6 O, was 7 O) 2.21 -158 -66 -66 -73 0.60", "O 78 (InGa2) 2.31 4.20 5.46 5.11 5.62 0.16", "Ga 66 (5 O) 2.64 15.5 22.5 22.8 23.2 0.63", "O 149 (InGa2) 2.66 5.95 5.49 5.20 5.73 0.45", "O 155 (In2Ga) 2.77 4.81 4.14 3.93 4.49 0.28", "O 125 (In3Ga) 2.80 2.02 1.87 -1.81 2.00 0.99", "O 126 (In2Ga) 2.86 3.91 3.74 -3.52 3.95 0.95", "O 82 (InGa2) 3.08 5.83 6.23 5.85 6.44 0.28", "O 150 (In3Ga) 3.24 2.32 1.72 1.59 1.86 0.74", "O 166 (In3Ga) 3.25 -3.90 -2.44 -2.31 2.58 0.98", "Ga 39 (5 O) 3.59 -19.8 -20.4 -20.5 -21.1 0.81", "O 101 (In3Ga) 3.62 3.53 -3.97 -3.87 -4.11 0.42", "O 174 (In3Ga) 3.65 -3.11 -3.30 -3.15 -3.41 0.59", "O 87 (In2Ga2) 3.67 -2.44 -2.38 -2.33 -2.42 0.65", "Ga 37 (5 O) 3.75 -15.0 -16.3 -16.4 -16.9 0.80", "In 33 (5 O) 3.75 374 364 362 381 0.46", "O 75 (In2Ga) 3.80 2.62 3.42 3.13 3.66 0.79", "In 3 (6 O) 3.99 286 249 246 263 0.90"]}, "run_times": ["r²SCAN ground state, with core levels and field gradients, in VASP, 2 runs (179 to 180 atoms): 439 to 702 s each on 16 vCPUs (AMD EPYC).", "LAK ground state, with core levels and field gradients, in VASP (179 atoms): 1,021 s on 16 vCPUs (Intel Xeon).", "HSE06 ground state, with core levels and field gradients, in VASP (179 atoms): 4,106 s on 16 vCPUs (AMD EPYC)."]}